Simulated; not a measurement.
{"formula": "Bi", "space_group": "R-3m", "property": "sound speeds, the Debye temperature, and rough estimates of the thermal conductivity", "method": {"name": "Christoffel's equation for sound, starting from the crystal as relaxed in rev-vdW-DF2", "program": "VASP 6.6.1", "run_in": "rev-vdW-DF2", "by_quantity": ["Debye temperature, longitudinal speed of sound, transverse speed of sound: rev-vdW-DF2, from the elastic constants"], "in_general": "The elastic constants, from strained cells in the ground state's own method, give the speeds and the Debye temperature. Cahill's model gives the conductivity of a glass, and Slack's formula a rough one for the crystal, with no scattering calculated and the anharmonicity guessed from Poisson's ratio. In our test on 51 measured crystals, with r²SCAN's elastic constants, Slack's was typically off by a factor of 2.6, either way. The ground state's own program gives the stresses. Our own scripts fit the elastic constants to them, and apply the published formulas."}, "values": {"longitudinal_sound_speed_of_a_polycrystal_in_km/s": 2.39, "shear_sound_speed_of_a_polycrystal_in_km/s": 1.28, "Debye_mean_of_the_sound_speeds_in_km/s": 1.37, "highest_sound_speed_in_any_direction_in_km/s": 2.87, "lowest_sound_speed_in_any_direction_in_km/s": 0.96, "acoustic_impedance_of_a_polycrystal_in_MRayl": 23.2, "Debye_temperature_from_the_elastic_constants_in_K": 124, "least_lattice_thermal_conductivity_at_300_K_by_Cahill's_model_in_W/(m_K)": 0.25, "lattice_thermal_conductivity_at_300_K_by_Slack's_formula_in_W/(m_K)": 2.8}, "structure": {"cell": {"a": 4.571, "c": 11.877}, "sites": [["Bi", "6c", 0, 0, 0.235]], "relaxed_in": "rev-vdW-DF2", "starting_structure": "a measured one from the Crystallography Open Database"}, "notes_on_the_results": {"notes": ["Sound, from the elastic constants by VASP's rev-vdW-DF2: in a polycrystal 2.39 km/s lengthwise and 1.28 in shear, from a bulk modulus of 34.1 GPa, a shear modulus of 15.9 GPa and a density of 9.69 g/cm³. Its acoustic impedance is 23.2 MRayl.", "The three waves' speeds in km/s are 2.77, 1.78 and 0.96 along a; 1.95, 1.21 and 1.21 along c. Over all directions they range from 0.96 to 2.87.", "Debye temperature: 124 K, from a mean speed of 1.37 km/s, which is over the single crystal's directions and weights the slowest waves most.", "Cahill's model gives 0.25 W/(m K) at 300 K for the conductivity that its lattice would have as a glass, which is roughly the least that it could have.", "Slack's formula gives 2.8 W/(m K) at 300 K, for 2 atoms in the primitive cell and a Grüneisen parameter of 1.76, which is only guessed from Poisson's ratio, 0.30. No scattering of phonons was calculated."]}, "run_times": {"this_calculation": ["The learned potential PET-OMat, finite-difference Hessian to precondition DFT's relaxation, 4 runs (2 atoms): 10 to 11 s each on 4 vCPUs (Intel Xeon), summing to 42 s.", "VASP, rev-vdW-DF2 relaxation in a fixed cell for the elastic constants, 4 runs (2 atoms, 18×18×18 k-mesh): from 6.0 min (2 steps) to 9.8 min (3 steps) on 16 vCPUs, summing to 33 min.", "Together these used 8.9 vCPU-hours."]}}